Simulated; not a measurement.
{"formula": "NaBaRhH6", "space_group": "F-43m", "property": "band gap", "method": {"name": "HSE06, without phonons or spin–orbit coupling, but for the values that name the coupling", "program": "dft", "known_error": "In our tests on 13 compounds of Ru, Rh or Os without moments, to which it gave under 2.3 eV, HSE06's gap was always wider than the measured one, by 0.35 eV on average."}, "notes": ["If this gap lies between the filled and the empty d levels of Rh, excitations within that shell can absorb light far below it.", "The change that spin–orbit coupling makes to the gap is from HSE06 made self-consistent with it."], "structure": {"cell": {"a": 7.775}, "sites": [["Na", "4a", 0, 0, 0], ["Ba", "4b", 0.5, 0.5, 0.5], ["Rh", "4c", 0.25, 0.25, 0.25], ["H", "24g", 0.0364, 0.25, 0.25]], "relaxed_in": "r²SCAN", "starting_structure": "a calculated one, made by putting other elements into a structure from the Materials Project or the Crystallography Open Database and relaxing it with the learned potential PET-OMat"}, "values": {"band_gap_eV": 4.37, "gap_type": "direct", "valence_top_at": "X", "conduction_bottom_at": "X", "least_direct_gap_eV": 4.37, "band_gap_with_spin_orbit_eV": 4.32, "gap_type_with_spin_orbit": "indirect, but nearly direct", "valence_top_with_spin_orbit_at": "W", "least_direct_gap_with_spin_orbit_eV": 4.34}, "ground_state": {"method": "r²SCAN", "program": "dft", "energy_above_hull_meV_per_atom": 0, "band_gap_eV": 3.37, "magnetic_order": "none"}, "run_times": {"this_property": ["HSE06 single point (9 atoms, 4×4×4 k-mesh): 5 s on 16 vCPUs (AMD EPYC).", "r²SCAN+SOC single point with band energies (9 atoms, 4×4×4 k-mesh, with a search for the band edges over many further k-points): 6 s on 16 vCPUs (AMD EPYC).", "HSE06+SOC single point (9 atoms, 4×4×4 k-mesh): 31 s on 16 vCPUs (AMD EPYC).", "Together these used 11 vCPU-minutes."]}}